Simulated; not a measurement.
{"formula": "CsCmMo2O8", "space_group": "Pccm", "property": "band gap", "method": {"name": "HSE06, without phonons or spin–orbit coupling, but for the values that name the coupling", "program": "dft", "known_error": "We have no test on such magnets, and in our tests on four magnetic dioxides of actinides HSE06 missed the measured gap by 0.3 eV on average."}, "notes": ["That is with the moments along c, and is only an estimate, since a magnet's band edges may be other states in the two methods.", "Coordinates of k are in the reciprocal axes of the conventional cell.", "The remaining notes are on the crystal's structure and ground state.", "Nearly all the compounds of Cm from which the hull is built are copies of like elements' compounds, so a missing competing phase is likelier than usual.", "r²SCAN can choose the wrong magnetic order, or give one to a crystal that really has none."], "structure": {"cell": {"a": 5.105, "b": 9.632, "c": 8.208}, "sites": [["Cs", "2e", 0, 0, 0.25], ["Cm", "2g", 0, 0.5, 0.25], ["Mo", "4q", 0.4797, 0.3018, 0], ["O", "4q", 0.2558, 0.5688, 0], ["O", "4q", 0.3796, 0.8605, 0], ["O", "8r", 0.2664, 0.3102, 0.1711]], "relaxed_in": "r²SCAN", "starting_structure": "a guess, made by putting other elements into another crystal's structure, with its cell estimated from like compounds, by learned potentials and a fit to DFT's volumes"}, "values": {"band_gap_eV": 4.93, "gap_type": "indirect, but nearly direct", "valence_top_at": "Γ", "conduction_bottom_at": "zone-boundary point k = (0, 0.5, 0)", "least_direct_gap_eV": 4.95, "least_direct_gap_at": "Γ", "band_gap_with_spin_orbit_eV": 4.29}, "ground_state": {"method": "r²SCAN", "program": "dft", "energy_above_hull_meV_per_atom": 0, "band_gap_eV": 3.45, "band_gap_with_spin_orbit_eV": 2.81, "magnetic_order": "antiferromagnetic"}, "notes_on_the_results": {"notes": ["The gap with spin–orbit coupling is HSE06's, less the 0.64 eV that the coupling takes from the gap in r²SCAN on this structure."]}, "run_times": {"this_property": ["HSE06 single point with band energies (24 atoms, 18 k-points, bands at 9 k-points, spin-polarised): 8.6 min on 16 vCPUs (Intel Xeon)."]}}